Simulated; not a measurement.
{"property": "formation energy and charge levels of a defect in a 2D semiconductor or insulator", "host": "monolayer ZrSe₂ (1T)", "formula": "ZrSe2", "defect": "an adatom of Li", "symbol": "Li_ad", "series": ["Adatoms on monolayer ZrSe₂, with what is put in changing", "Monolayers with Li as an adatom, with the host changing"], "method": "Plane-wave PAW DFT in our DFT code, on a free-standing monolayer that repeats only in its plane, with no symmetry and no vibrations. r²SCAN+rVV10 made 69 rough relaxations in a cell of 36 sites at one k-point, from different sites, remade bonds, random moves and net spins, and from the lowest neutral shapes among 120 relaxations in a learned potential. The search had no starts from the learned potential PET-MAD. In 3,051 other cases its starts gave a neutral form over 0.1 eV (4% of a typical gap) below the other first starts' in 1.0%, and such a form of another defect in 2.4%. That test covered only neutral states. r²SCAN+rVV10 relaxed the lowest few at each charge in the main cell of 108 sites at Γ, and HSE06, which has no dispersion here, relaxed the lowest few of those, and each charge's shape at the next. r²SCAN+rVV10 also tried HSE06's lowest. rev-vdW-DF2 relaxed only r²SCAN+rVV10's lowest, or failing that HSE06's. Each of these three functionals has its own lattice, which is held. Forces were brought under 0.025 eV/Å. The charges from −2 to +2 were tried. The screened hybrid is a single point on HSE06's structure. It is r²SCAN with a share of exact exchange that follows the sheet's calculated screening, from 7% at short range to 100% at long range. Spin–orbit coupling is only in the values that name it, which are single points with any moment along the normal. Each listed charge's lowest state in the main cell was tested by our DFT code's search for lower electronic states. A charged cell is corrected to a lone defect by our own form of the dielectric-slab correction (after Komsa and others, Phys. Rev. X 4, 031044), with r²SCAN+rVV10's static polarisabilities and the far atoms' potentials.", "lab_check_and_known_error": "This kind missed its lab check for levels, sites and ionisation energies, and passed it for the type of doping. The levels were measured by tunnelling in Mo and W dichalcogenides on substrates, while these sheets are free, and are themselves uncertain by 0.1 to 0.35 eV. With spin–orbit shifts added, HSE06's one-electron levels missed 21 measured depths by 0.30 eV on average (14% of the gap, against a mark of 10%), mostly by being shallower, and ordered 87% of clearly different pairs rightly. Its charge transition levels missed 12 by 0.29 eV (15%), the screened hybrid's by 0.27 (14%), and both ordered only 55% rightly. HSE06 had the measured type of doping in 24 of 26 cases, and the site, shape or spin in 10 of 14, some of them measured on thicker crystals, and two hosts' ionisation energies missed by 3% on average. Before doubtful measurements were set aside those were 25 of 29, 10 of 15 and, for three hosts, 6%. No formation energy was checked against a measurement. In r²SCAN+rVV10, and mostly in Mo and W dichalcogenides, a cell about twice as large moved formation energies and levels by 0.02 eV on average (under 1% of the mean energy or gap), though a shallow carrier's can move by 0.2. In that functional VASP repeated 49 formation energies to 0.02 eV on average (0.7% of their mean size), and 99 levels to under 0.01 eV (0.3% of the gap). In 59 cases from across this kind, a search with three times the starts found an HSE06 state that was over 0.1 eV lower (4% of a typical gap) at 10 of 195 charges, by up to 0.85 eV, though at none in a Mo or W dichalcogenide.", "definitions": "A defect counts as named while its guests stay near their sites and no other atom leaves its own by most of a bond. Other defects of the same atoms, such as swaps, weren't searched in full. Charge transition levels are thermodynamic, between the lowest shapes and spins found at each charge, and include the weakly screened energy of charging a sheet in vacuum. Of the band gaps, only the screened hybrid's and G₀W₀'s have that energy too, so a level just beyond another method's edge (a negative depth) can be inside a free sheet's gap. The screened hybrid's depths can be a few tenths of an eV too large, as its gap is mostly wider than G₀W₀'s and lacks spin–orbit coupling. A substrate or a dielectric would narrow the gap, and make donors and acceptors shallower. A carrier spreads over the cell if its mean weight on the outer half of the atoms is over 60% of that on all. A charge that is only such a carrier isn't counted, and a method that doesn't hold a charge has no value for its levels. A defect that is positive at mid-gap acts as a donor, and one that is negative as an acceptor, while a neutral one may still be a deep trap. There two charges are given where a level lies within 0.1 eV, and a neutral defect's spread carrier counts as given up. The screening length is 2π times the in-plane polarisability. One-electron levels are Kohn–Sham eigenvalues above that method's valence band, aligned by the far atoms with no charge correction. They're among the ten bands on either side of the last filled one, less those that spread over the cell. Without spin or spin–orbit coupling each holds two electrons. HSE06's solid reservoirs have r²SCAN+rVV10's cells, which are scaled to its own minimum unless they hold layers, chains or molecules. In a limit that is rich in one of the host's elements, the monolayer sets the other's, and no further compound is considered. A method in which the monolayer is unstable against its elements has no such limits. Heights count from the bent sheet, and nearest atoms are in Å from the defect's middle, with z along the normal. Moments are Hirshfeld's. A small v is a vacancy.", "notes": ["At the charge +2, r²SCAN+rVV10 didn't hold a further hole at the defect.", "At the charge -1, r²SCAN+rVV10 didn't hold a further electron at the defect.", "At the charge -2, r²SCAN+rVV10 didn't hold a further electron at the defect."], "host_values": {"lattice_constants_Å": {"HSE06": [3.792], "r²SCAN+rVV10": [3.793], "rev-vdW-DF2": [3.777]}, "bonds_in_HSE06_Å": {"Zr–Se": [2.69]}, "band_gap_eV": {"HSE06": 1.21, "screened hybrid": 1.82, "r²SCAN+rVV10": 0.84, "rev-vdW-DF2": 0.46, "r²SCAN+rVV10 with spin–orbit coupling": 0.69, "G₀W₀ from r²SCAN, on HSE06's structure": 1.74}, "valence_band_from_the_vacuum_eV": {"HSE06": -6.18, "screened hybrid": -6.5, "r²SCAN+rVV10": -5.99, "rev-vdW-DF2": -5.76, "r²SCAN+rVV10 with spin–orbit coupling": -5.83}, "static_screening_length_in_r²SCAN+rVV10_Å": 169.1, "carriers_trapped_by_the_perfect_sheet": {"about": "In the same cells and methods, the sheet with no defect was searched for a pair of holes or of electrons that traps itself, from joined atoms and broken bonds, and in HSE06 for a single carrier, from a few distortions. A positive depth means that they are lower trapped than in the band, and a negative one that the state is metastable. No barrier to trapping was calculated, and none of this was checked against a measurement.", "states": [{"carriers": "two holes", "structure_in_HSE06": "Of the host's atoms, these have drawn together: Se–Se from 3.79 to 2.39 Å. Of the host's atoms, these have drawn apart: Se–Zr from 2.69 to 3.69 Å (×2). The sheet bends by 0.3 Å across the cell.", "transition": "(+2/0)", "above_the_valence_band_eV": {"HSE06": -0.48, "screened hybrid": -0.25, "r²SCAN+rVV10": -0.73}}]}, "formation_energy_eV_per_formula_unit": {"HSE06": -4.71, "r²SCAN+rVV10": -4.49, "rev-vdW-DF2": -3.9}}, "formation_energy_when_neutral_eV": {"caution": "Some of these results are doubtful; see the notes after them.", "from bcc Li": {"HSE06": -1.19, "r²SCAN+rVV10": -1.36, "rev-vdW-DF2": -1.38}, "notes_on_the_results": {"caution": ["A carrier spreads over the cell, so this value depends on the cell's size. In r²SCAN+rVV10 it moves by +0.07 eV from Γ to the zone's boundary."]}}, "energy_released_as_the_free_neutral_atom_joins_the_sheet_eV": {"HSE06": 2.74, "r²SCAN+rVV10": 2.98, "rev-vdW-DF2": 2.94}, "charge_with_the_Fermi_level_at_mid_gap": {"HSE06": "+1", "screened hybrid": "+1", "r²SCAN+rVV10": "+1", "rev-vdW-DF2": "+1"}, "charges_stable_within_the_gap": {"HSE06": [1, 0], "screened hybrid": [1, 0]}, "charge_transition_levels": [{"transition": "(+1/0)", "caution": "Some of these results are doubtful; see the notes after them.", "from_the_vacuum_eV": {"HSE06": -5.17, "screened hybrid": -5.19, "r²SCAN+rVV10": -5.31, "rev-vdW-DF2": -5.46, "r²SCAN+rVV10 with spin–orbit coupling": -5.31}, "above_the_valence_band_eV": {"HSE06": 1.01, "screened hybrid": 1.3, "r²SCAN+rVV10": 0.67, "rev-vdW-DF2": 0.3, "r²SCAN+rVV10 with spin–orbit coupling": 0.52}, "below_the_conduction_band_eV": {"HSE06": 0.2, "screened hybrid": 0.52, "r²SCAN+rVV10": 0.17, "rev-vdW-DF2": 0.16, "r²SCAN+rVV10 with spin–orbit coupling": 0.17}, "notes_on_the_results": {"caution": ["A carrier spreads over the cell, so this is a shallow, band-like level whose depth is mostly set by the cell's size, above all in the screened hybrid. In r²SCAN+rVV10 it moves by +0.06 eV from Γ to the zone's boundary."]}}], "agreement_of_the_methods": "HSE06, r²SCAN+rVV10 and rev-vdW-DF2 agree on the sign of the formation energy from the elements, and span 0.19 eV, or 14% of the largest. HSE06, screened hybrid, r²SCAN+rVV10 and rev-vdW-DF2 agree on its charge at mid-gap. From the vacuum, the 4 functionals' (+1/0) levels span 0.29 eV, or 24% of HSE06's gap.", "states": [{"charge": 1, "method": "HSE06", "net_spin_μB": 0, "structure": "One Li lies 1.23 Å beyond the sheet's outer plane of atoms, in line with a site of Se on the sheet's far side along the normal, with 3 Se at 2.51 Å and 3 Zr at 3.62 Å.", "Bader_charges_e": ["Li +0.90"], "one_electron_levels_in_the_gap_eV": {"HSE06": [], "r²SCAN+rVV10 with spin–orbit coupling": []}, "charge_correction_eV": 0.5, "nearest_atoms": ["Li 0.00 0.00 2.74", "Se 1.89 1.09 1.52", "Se 0.00 -2.19 1.52", "Se -1.90 1.10 1.52", "Zr 1.93 -1.11 -0.12", "Zr 0.00 2.23 -0.11", "Zr -1.93 -1.11 -0.11"], "next_states_found": [{"higher_by_eV": {"HSE06": 0.06}, "net_spin_μB": 0, "structure": "One Li lies 1.39 Å beyond the sheet's outer plane of atoms, in line with a site of Zr along the normal, with 3 Se at 2.56 Å and 1 Zr at 3.18 Å."}]}, {"charge": 0, "method": "HSE06", "net_spin_μB": 1, "structure": "One Li lies 1.17 Å beyond the sheet's outer plane of atoms, in line with a site of Se on the sheet's far side along the normal, with 3 Se at 2.48 Å and 3 Zr at 3.56 Å.", "Bader_charges_e": ["Li +0.90"], "electrons_spread_over_the_cell": 1, "one_electron_levels_in_the_gap_eV": {"HSE06": [], "r²SCAN+rVV10 with spin–orbit coupling": []}, "nearest_atoms": ["Li 0.00 0.00 2.68", "Se 1.90 1.10 1.53", "Se 0.00 -2.20 1.53", "Se -1.90 1.10 1.52", "Zr -1.93 -1.11 -0.10", "Zr 0.00 2.23 -0.10", "Zr 1.93 -1.11 -0.10"], "next_states_found": [{"higher_by_eV": {"HSE06": 0.06}, "net_spin_μB": 1, "structure": "One Li lies 1.35 Å beyond the sheet's outer plane of atoms, in line with a site of Zr along the normal, with 3 Se at 2.53 Å and 1 Zr at 3.13 Å."}]}], "lowest_neutral_shapes_of_the_search": [{"method": "r²SCAN+rVV10, roughly, in the small cell", "above_the_lowest_eV": 0.0, "net_spin_μB": 1, "structure": "One Li lies 1.19 Å beyond the sheet's outer plane of atoms, in line with a site of Se on the sheet's far side along the normal, with 3 Se at 2.49 (×2) and 2.51 Å and 3 Zr at 3.58 (×2) and 3.59 Å."}, {"method": "r²SCAN+rVV10, roughly, in the small cell", "above_the_lowest_eV": 0.07, "net_spin_μB": 1, "structure": "One Li lies 1.37 Å beyond the sheet's outer plane of atoms, in line with a site of Zr along the normal, with 3 Se at 2.55 Å and 1 Zr at 3.15 Å."}], "run_times": ["r²SCAN+rVV10 single point in our DFT code (36 atoms): 15 s on 4 vCPUs (AMD EPYC).", "r²SCAN+rVV10 rough relaxations of the search, up to eight in turn, in our DFT code, 14 runs (37 atoms): 28 to 3,854 s each on 4 vCPUs (AMD EPYC 9755).", "relaxations with a learned potential, and not DFT (37 atoms): 2 s on one shared H100.", "r²SCAN+rVV10 single point in our DFT code, 4 runs (108 to 109 atoms): 42 to 360 s each on 16 vCPUs (AMD EPYC, AMD EPYC 9755).", "r²SCAN+rVV10 relaxation in our DFT code, 11 runs (109 atoms): 157 to 986 s each on 16 vCPUs (AMD EPYC 9755, Intel Xeon 6975P-C).", "HSE06 single point in our DFT code (108 atoms): 16 s on one H200.", "HSE06 relaxation in our DFT code, 5 runs (109 atoms): 15 to 30 s each on one H100.", "HSE06 search for a lower electronic state in our DFT code, 4 runs (109 atoms): 49 to 67 s each on one H100.", "r²SCAN+rVV10 search for a lower electronic state in our DFT code, 4 runs (109 atoms): 400 to 847 s each on 16 vCPUs (AMD EPYC 9755).", "screened hybrid single point in our DFT code (108 atoms): 32 s on one H200.", "screened hybrid single point with a search for a lower electronic state in our DFT code, 2 runs (109 atoms): 52 to 197 s each on one H100.", "rev-vdW-DF2 single point in our DFT code (108 atoms): 57 s on 16 vCPUs (AMD EPYC).", "rev-vdW-DF2 relaxation with a search for a lower electronic state in our DFT code, 2 runs (109 atoms): 148 to 639 s each on 16 vCPUs (AMD EPYC 9755, Intel Xeon 6975P-C).", "r²SCAN+rVV10 spin–orbit single point in our DFT code (108 atoms): 15 s on one H200.", "r²SCAN+rVV10 spin–orbit single point with a search for a lower electronic state in our DFT code, 2 runs (109 atoms): 22 to 50 s each on one H100."]}